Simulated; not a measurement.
{"material": "amorphous SiO₂/largely crystalline HfO₂ with an oxide layer of 50% Ba and 50% La, at 3.6×10¹⁴ cations/cm²", "family": "thinner and thicker dipole layers between amorphous silica and largely crystalline hafnia", "design": {"dopant": "La", "codopant": "Ba", "share": 50, "cations": 4}, "added_cations_1e14_per_cm2": {"Ba": 1.81, "La": 1.81}, "method": "Learned potentials made this structure. NEP89 quenched the two films, and PET-MAD relaxed them, and then, with every mass set to 25 u, melted the middle of the stack at 5000 K, held it at 3200 K for 4.5 ps, cooled it to 1400 K in 9 ps and then to 100 K, and relaxed it. r²SCAN at 500 eV (PAW, Γ point, dipole correction) then relaxed it for up to 12 steps, towards 0.12 eV/Å. Atoms tagged 0 stayed where the potentials put them, and those tagged 2 moved as one body. The undoped stacks' and crystalline oxides' values were calculated beforehand in the DFT code, with the same PAW files. A threshold shift is the vacuum step of a blank, which is the same stack with a layer of HfO₂, less this stack's. The blank's layer has as many cations as this one. What HSE06 adds to the blank is taken from a blank with eight. No cell was tested for whether bonds still join the silica to the hafnia.", "check_against_measurements": "At this dose the method failed its check. With La, Al and Y, mean shifts from the blank were 0.165 V off, where predicting no shift gives 0.166, though the three came out in the measured order. From the stack with no layer, which wasn't the check's zero, they were 0.05 V off. The measured values were interpolated or scaled from other doses, and the other elements and quantities are unchecked at this one. No measured shift was compared for Ba. Measured with La alone, in other stacks: −55 mV for each 10¹⁴/cm² (Suarez-Segovia et al., IEEE Electron Device Letters), and −0.35 V from a cap of unknown dose (Sato et al., VLSI Symposium 2008).", "limits": "There is no silicon channel, gate metal or fixed charge, and the layer was put at the interface by hand. The potentials have no explicit long-range electrostatics. PET-MAD's energies favour large dipoles more than r²SCAN's do, so it probably exaggerates differences between layers. The slab's free faces can set its gap. The melt's height is fixed by an assumed volume for each oxide, which the added thickness mostly repeats.", "note": "This is one small glass. Its step scatters from glass to glass by 0.6 to 1.2 V, depending on the layer, so only the mean of many is a prediction. A state's shares are as the DFT code divides it among the atoms, and another division would give other shares.", "zero_of_the_shifts": "The blank only adds HfO₂ to HfO₂, which should shift nothing, yet its vacuum step lies 0.21 ± 0.05 V from that of the stack with no layer, for an unknown cause. So the zero of these shifts is unsure by about that much, and those from the blank were mostly more negative than the measured ones.", "threshold_shift_of_all_cells_V": {"mean": -0.642, "standard_error": 0.069, "cells": 128, "mean_from_the_stack_with_no_layer": -0.429}, "r2SCAN": {"vacuum_step_hafnia_less_silica_eV": -1.021, "slab_gap_eV": 3.94, "highest_filled_state_shares": {"Si": 0.0, "O": 0.95, "Hf": 0.05, "La": 0.0, "Ba": 0.0}, "lowest_empty_state_shares": {"Si": 0.0, "O": 0.42, "Hf": 0.51, "La": 0.06, "Ba": 0.01}, "threshold_shift_V": 0.01, "largest_force_left_eV_per_angstrom": 0.119, "dopants": {"Ba": {"effective_coordination_number": 4.49, "oxygen_bond_angstrom": 2.65, "share_of_its_oxygens_on_Si": 0.38, "share_of_its_oxygens_on_Hf": 0.62}, "La": {"effective_coordination_number": 4.88, "oxygen_bond_angstrom": 2.434, "share_of_its_oxygens_on_Si": 0.27, "share_of_its_oxygens_on_Hf": 0.82}}, "Si_O_Si_bridges": 45, "oxygens_on_one_Si": 6, "O_O_bonds": 0}, "structure_from_the_learned_potentials": {"cell_angstrom": [10.5, 10.5, 28.0], "elements": "Si O Si Si Si O O O O Si O O Si O O O O O Si O O Si O O Si Si O Si O Si O O O O Si O O Si O Si O O O Si Si O Si Si Si O Si O O O Si O O O O O O O O Si O O O O O Si O O Hf O Hf O O O O O O Hf O O O Hf Hf O Hf O O Hf Hf Hf O O Hf O Hf O O Hf Hf Hf O Hf O O O Hf O O Hf Hf Hf O O O O O O Hf O O Hf O O O O O O O O O O Hf O O Hf Hf O O O O O La O O Ba O Ba La O", "tags": "000010011100010000011100110110011101101110000110110000111001101111001000221212122212212122222111211121122122221122122121122111222221111112111111111111111", "positions_angstrom": [[8.664, 9.329, 6.3], [10.185, 8.838, 6.239], [7.684, 6.596, 6.153], [7.259, 2.282, 8.579], [8.869, 8.591, 11.173], [2.057, 10.131, 6.221], [5.978, 1.662, 7.786], [2.4, 5.887, 11.51], [4.489, 7.416, 12.025], [2.795, 2.368, 9.162], [9.453, 3.037, 5.306], [3.985, 9.291, 7.696], [4.941, 5.082, 6.326], [10.219, 0.163, 9.291], [10.035, 4.465, 7.556], [1.264, 8.725, 8.285], [8.048, 9.364, 7.82], [1.68, 3.224, 8.353], [7.469, 8.053, 8.62], [3.4, 9.777, 12.556], [3.54, 7.336, 9.556], [1.802, 9.952, 12.385], [6.226, 5.941, 5.81], [8.746, 0.332, 5.69], [5.218, 4.36, 9.25], [3.791, 6.45, 10.89], [8.416, 2.32, 7.464], [9.227, 0.9, 10.374], [4.19, 3.149, 9.257], [5.539, 1.998, 6.24], [4.389, 0.881, 5.969], [10.232, 5.695, 12.306], [10.184, 8.189, 10.311], [7.741, 1.291, 9.754], [3.386, 0.126, 7.011], [2.47, 2.052, 10.708], [0.517, 4.924, 9.997], [2.026, 5.938, 6.174], [8.849, 10.182, 11.454], [4.688, 9.079, 11.902], [6.73, 3.698, 9.264], [6.88, 1.986, 5.317], [7.811, 8.13, 5.552], [4.512, 8.522, 8.998], [0.859, 4.606, 8.47], [1.387, 0.984, 12.814], [2.187, 2.328, 12.286], [1.22, 8.806, 6.664], [0.99, 5.044, 11.53], [4.884, 5.277, 10.561], [9.922, 4.499, 5.927], [8.8, 5.603, 5.531], [1.813, 5.718, 7.775], [5.887, 7.891, 8.479], [8.888, 6.254, 13.03], [1.264, 3.682, 12.346], [5.968, 9.502, 12.771], [4.932, 5.23, 7.93], [3.539, 5.602, 5.708], [1.666, 9.711, 10.776], [3.339, 2.52, 13.39], [0.9, 5.006, 5.41], [4.807, 9.445, 10.317], [0.617, 9.335, 9.62], [7.676, 8.082, 10.214], [8.776, 7.836, 12.598], [4.967, 3.49, 6.016], [1.839, 7.519, 5.921], [0.954, 8.989, 13.344], [8.409, 1.913, 5.893], [7.998, 6.759, 7.768], [3.024, 1.074, 8.254], [6.388, 5.264, 21.168], [7.5, 3.514, 20.877], [6.28, 10.115, 14.661], [10.221, 0.011, 20.68], [0.852, 5.188, 19.029], [7.83, 1.765, 22.691], [1.048, 4.085, 16.583], [5.022, 1.761, 22.643], [10.22, 3.507, 20.676], [3.724, 0.011, 22.266], [3.154, 7.308, 15.709], [2.252, 0.01, 20.874], [7.502, 0.016, 20.878], [3.162, 9.208, 16.38], [1.136, 1.761, 21.157], [6.31, 5.296, 19.018], [1.138, 8.761, 21.159], [2.58, 8.762, 22.689], [2.579, 1.764, 22.682], [8.976, 3.511, 22.264], [1.138, 5.26, 21.158], [0.049, 3.317, 18.451], [0.588, 6.668, 16.61], [9.304, 6.403, 14.616], [6.389, 8.765, 21.166], [3.61, 4.367, 15.717], [10.48, 6.988, 18.574], [0.067, 1.762, 16.753], [4.972, 0.014, 20.683], [5.058, 6.959, 18.585], [2.49, 5.675, 16.675], [8.975, 0.013, 22.266], [7.832, 5.262, 22.694], [5.056, 0.158, 18.467], [10.274, 1.762, 22.636], [5.022, 5.262, 22.642], [2.25, 7.011, 20.876], [6.386, 1.764, 21.167], [9.02, 4.696, 17.686], [7.52, 8.672, 15.182], [3.724, 7.01, 22.268], [3.722, 3.511, 22.266], [0.235, 0.098, 18.058], [10.219, 7.01, 20.676], [5.022, 8.761, 22.639], [4.316, 10.052, 15.059], [2.579, 5.261, 22.688], [3.569, 0.793, 17.329], [6.303, 10.44, 16.865], [8.978, 7.011, 22.267], [7.832, 8.767, 22.693], [1.088, 1.704, 19.049], [7.115, 3.5, 18.447], [6.317, 8.814, 19.032], [4.971, 7.012, 20.683], [10.274, 5.259, 22.632], [4.971, 3.511, 20.684], [2.251, 3.513, 20.871], [10.274, 8.756, 22.635], [8.773, 2.284, 18.453], [0.827, 8.758, 18.936], [9.017, 10.185, 17.068], [7.66, 1.033, 14.57], [7.361, 8.679, 17.252], [8.808, 7.506, 17.822], [7.5, 7.015, 20.883], [8.518, 1.79, 16.252], [9.816, 4.946, 15.926], [3.454, 5.914, 18.306], [9.189, 3.322, 15.03], [6.109, 1.825, 19.042], [7.563, 5.402, 12.928], [6.937, 3.027, 16.598], [2.686, 2.294, 15.59], [1.242, 9.813, 16.447], [9.743, 2.176, 11.115], [5.423, 6.068, 14.547], [3.974, 8.792, 18.142], [7.965, 2.861, 12.612], [10.065, 8.666, 15.03], [6.028, 7.19, 16.858]]}, "structure_after_r2SCAN": {"cell_angstrom": [10.5, 10.5, 28.0], "elements": "Si O Si Si Si O O O O Si O O Si O O O O O Si O O Si O O Si Si O Si O Si O O O O Si O O Si O Si O O O Si Si O Si Si Si O Si O O O Si O O O O O O O O Si O O O O O Si O O Hf O Hf O O O O O O Hf O O O Hf Hf O Hf O O Hf Hf Hf O O Hf O Hf O O Hf Hf Hf O Hf O O O Hf O O Hf Hf Hf O O O O O O Hf O O Hf O O O O O O O O O O Hf O O Hf Hf O O O O O La O O Ba O Ba La O", "tags": "000010011100010000011100110110011101101110000110110000111001101111001000221212122212212122222111211121122122221122122121122111222221111112111111111111111", "positions_angstrom": [[8.664, 9.329, 6.3], [10.185, 8.838, 6.239], [7.684, 6.596, 6.153], [7.259, 2.282, 8.579], [8.912, 8.655, 11.149], [2.057, 10.131, 6.221], [5.978, 1.662, 7.786], [2.501, 5.857, 11.518], [4.554, 7.462, 12.009], [2.807, 2.378, 9.151], [9.453, 3.037, 5.306], [3.985, 9.291, 7.696], [4.941, 5.082, 6.326], [10.223, 0.145, 9.202], [10.035, 4.465, 7.556], [1.264, 8.725, 8.285], [8.048, 9.364, 7.82], [1.68, 3.224, 8.353], [7.469, 8.053, 8.62], [3.485, 9.846, 12.527], [3.548, 7.342, 9.569], [1.887, 9.979, 12.309], [6.226, 5.941, 5.81], [8.746, 0.332, 5.69], [5.24, 4.369, 9.247], [3.862, 6.47, 10.897], [8.416, 2.32, 7.464], [9.267, 0.927, 10.28], [4.197, 3.17, 9.257], [5.539, 1.998, 6.24], [4.389, 0.881, 5.969], [10.382, 5.809, 12.326], [10.237, 8.225, 10.325], [7.748, 1.296, 9.745], [3.386, 0.126, 7.011], [2.491, 2.068, 10.691], [0.551, 4.969, 9.996], [2.026, 5.938, 6.174], [8.912, 10.25, 11.406], [4.773, 9.127, 11.89], [6.747, 3.71, 9.234], [6.88, 1.986, 5.317], [7.811, 8.13, 5.552], [4.512, 8.522, 8.998], [0.859, 4.606, 8.47], [1.397, 0.981, 12.759], [2.172, 2.342, 12.254], [1.22, 8.806, 6.664], [1.065, 5.08, 11.516], [4.958, 5.307, 10.553], [9.922, 4.499, 5.927], [8.8, 5.603, 5.531], [1.813, 5.718, 7.775], [5.887, 7.891, 8.479], [9.045, 6.385, 13.039], [1.24, 3.69, 12.317], [6.063, 9.521, 12.76], [4.932, 5.23, 7.93], [3.539, 5.602, 5.708], [1.743, 9.778, 10.698], [3.347, 2.559, 13.319], [0.9, 5.006, 5.41], [4.849, 9.464, 10.295], [0.646, 9.363, 9.606], [7.718, 8.112, 10.205], [8.844, 7.935, 12.584], [4.967, 3.49, 6.016], [1.839, 7.519, 5.921], [1.085, 8.944, 13.22], [8.409, 1.913, 5.893], [7.998, 6.759, 7.768], [3.024, 1.074, 8.254], [6.799, 5.458, 21.057], [7.91, 3.708, 20.766], [6.543, 10.328, 14.575], [10.632, 0.205, 20.569], [1.245, 5.398, 18.919], [8.241, 1.958, 22.58], [1.446, 4.279, 16.493], [5.432, 1.955, 22.532], [10.631, 3.7, 20.564], [4.134, 0.205, 22.155], [3.542, 7.561, 15.614], [2.662, 0.204, 20.763], [7.912, 0.21, 20.767], [3.498, 9.442, 16.324], [1.547, 1.955, 21.046], [6.718, 5.493, 18.918], [1.549, 8.955, 21.048], [2.99, 8.956, 22.578], [2.99, 1.958, 22.572], [9.387, 3.705, 22.153], [1.549, 5.454, 21.047], [0.448, 3.518, 18.353], [0.962, 6.852, 16.469], [9.469, 6.555, 14.614], [6.8, 8.959, 21.055], [3.966, 4.605, 15.513], [10.871, 7.199, 18.462], [0.455, 1.952, 16.657], [5.383, 0.208, 20.572], [5.438, 7.134, 18.483], [2.882, 5.884, 16.515], [9.386, 0.207, 22.155], [8.243, 5.456, 22.582], [5.416, 0.336, 18.402], [10.684, 1.956, 22.525], [5.433, 5.456, 22.531], [2.661, 7.205, 20.764], [6.796, 1.958, 21.056], [9.404, 4.893, 17.59], [7.795, 8.897, 15.075], [4.135, 7.204, 22.156], [4.132, 3.705, 22.155], [0.575, 0.312, 17.972], [10.63, 7.204, 20.565], [5.433, 8.955, 22.528], [4.569, 10.406, 14.996], [2.99, 5.455, 22.577], [3.88, 0.956, 17.343], [6.594, 10.607, 16.749], [9.389, 7.205, 22.156], [8.243, 8.961, 22.582], [1.471, 1.898, 18.944], [7.502, 3.681, 18.356], [6.718, 9.006, 18.932], [5.382, 7.205, 20.572], [10.685, 5.453, 22.522], [5.382, 3.705, 20.573], [2.662, 3.707, 20.76], [10.685, 8.95, 22.524], [9.168, 2.482, 18.347], [1.221, 8.955, 18.827], [9.342, 10.434, 16.947], [7.931, 1.233, 14.477], [7.701, 8.885, 17.142], [9.267, 7.804, 17.606], [7.911, 7.209, 20.772], [8.877, 1.976, 16.145], [10.191, 5.131, 15.839], [3.878, 6.046, 18.136], [9.561, 3.507, 14.954], [6.514, 1.993, 18.935], [7.747, 5.499, 12.91], [7.304, 3.2, 16.515], [3.024, 2.465, 15.561], [1.57, 9.996, 16.361], [9.877, 2.221, 10.897], [5.762, 6.363, 14.43], [4.361, 8.961, 18.05], [8.348, 3.03, 12.587], [10.344, 8.802, 15.026], [6.43, 7.356, 16.778]]}, "run_times": ["melt and quench of 2 cells with the learned potential PET-MAD, 64 runs (153 atoms): 1,863 to 4,908 s each on 4 vCPUs (AMD EPYC, Intel Xeon).", "r²SCAN relaxation, 128 runs (153 atoms): 119 to 816 s each on 16 vCPUs (AMD EPYC, Intel Xeon).", "HSE06 single point, 4 runs (153 atoms): 329 to 444 s each on 16 vCPUs (AMD EPYC)."]}